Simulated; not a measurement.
{"formula": "Na3Al(HPO4)(PO4)(OH)", "space_group": "C2/m", "property": "Bader charges", "method": {"name": "r²SCAN, with Bader's analysis of the density", "program": "our DFT code", "known_error": "In our tests on over 100 crystals, our DFT code's and VASP's mean charges of an element differed by 0.01 e in the median, and by about 0.3 e at most, in perchlorates, where our DFT code's match a calculation with all the electrons."}, "notes": ["Sites are numbered by element in the order of the structure's list, and are given only where an element's atoms differ by 0.05 e or more.", "A Bader charge is not an oxidation state: in a salt it's usually smaller, and in an alloy it also counts how the atoms share the space.", "Our own script averages the atoms' charges, and gives any maximum of the density on a bond between two like atoms of a non-metal or metalloid to those atoms.", "The remaining notes are on the crystal's structure and ground state.", "The gap in r²SCAN is typically 20 to 30% too narrow, by our tests."], "structure": {"cell": {"a": 15.23, "b": 7.046, "c": 7.018, "beta": 96.65}, "sites": [["Na", "4e", 0.25, 0.25, 0], ["Na", "4h", 0, 0.2349, 0.5], ["Na", "4i", 0.3874, 0, 0.7866], ["Al", "4f", 0.25, 0.25, 0.5], ["H", "4i", 0.0612, 0, 0.8971], ["H", "4i", 0.1916, 0, 0.6789], ["P", "4i", 0.1201, 0, 0.207], ["P", "4i", 0.3782, 0, 0.2752], ["O", "4i", 0.0264, 0, 0.2604], ["O", "4i", 0.1197, 0, 0.9791], ["O", "4i", 0.2414, 0, 0.6059], ["O", "4i", 0.3338, 0, 0.0697], ["O", "4i", 0.4781, 0, 0.2876], ["O", "8j", 0.1511, 0.321, 0.6163], ["O", "8j", 0.1715, 0.1799, 0.2733]], "relaxed_in": "r²SCAN", "starting_structure": "a calculated one from the Materials Project"}, "values": {"mean_charges_e": {"Na": 0.89, "Al": 2.61, "H": 0.63, "P": 3.88, "O": -1.59}, "charges_of_unlike_sites_e": {"H1": 0.67, "H2": 0.59, "O1": -1.57, "O2": -1.5, "O3": -1.45, "O4": -1.61, "O5": -1.61, "O6": -1.65, "O7": -1.63}, "mean_basin_volumes_Å3": {"Na": 8.4, "Al": 3.2, "H": 2.1, "P": 2.8, "O": 16.3}}, "ground_state": {"method": "r²SCAN", "program": "our DFT code", "energy_above_hull_meV_per_atom": 0, "magnetic_order": "none"}, "run_times": {"this_property": ["Our DFT code, r²SCAN single point with Bader charges (34 atoms, 120 k-points): 18 s on 16 vCPUs (AMD EPYC)."]}}